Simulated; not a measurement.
{"formula": "SrCu3Sn4O12", "space_group": "Im-3", "property": "magnetic ordering temperature, exchange couplings and magnons", "method": {"name": "r²SCAN fit to collinear orders' energies, with a classical Monte Carlo", "program": "The DFT code and UppASD 6.0.2", "known_error": "On insulators in our tests, it came within a quarter of the measured ordering temperature for 8 of 17, and was mostly too high."}, "notes": ["The couplings are from the energies of collinear orders, with the relaxed crystal held. 12 runs were made, in cells of up to 40 atoms. The k-meshes have 27 to 64 points.", "The Curie–Weiss temperature is much rougher than an ordering temperature, and can have the wrong sign where couplings compete.", "With the same couplings, quantum spins S would have mean-field and Curie–Weiss temperatures (S + 1)/S times as large as these classical ones.", "The values leave out spin–orbit coupling.", "The remaining notes are on the crystal's structure and ground state.", "r²SCAN can choose the wrong magnetic order, or give one to a crystal that really has none."], "caution": "Some of these results are doubtful; see the notes after them.", "values": {"curie_temperature_K": null}, "structure": {"cell": {"a": 7.696}, "sites": [["Sr", "2a", 0, 0, 0], ["Cu", "6b", 0, 0.5, 0.5], ["Sn", "8c", 0.25, 0.25, 0.25], ["O", "24g", 0, 0.1726, 0.3097]], "relaxed_in": "r²SCAN", "starting_structure": "a calculated one from the Materials Project"}, "ground_state": {"method": "r²SCAN", "program": "dft", "energy_above_hull_meV_per_atom": 23, "magnetic_order": "ferromagnetic"}, "notes_on_the_results": {"notes": ["This fit gave KCuF₃ five times its measured temperature, so with spins on Cu none of the figures below is given as a value.", "They are fitted to E = −Σ J e·e over pairs of unit vectors, so a positive J favours parallel spins. There are 6 couplings, out to 7.7 Å, which take in those of longer bonds. Of the couplings, 3 are too small to tell from none, and taken as none. The fit misses the energies by 0.09 meV per spin, where those energies span 2.1 meV per spin. So large a misfit could hide weak couplings that matter, so the results are rough. The spins are Cu 1.0 μB, by the orders' net moments.", "The chief couplings in meV, each with the first atom's number of such neighbours: Cu–Cu +0.20 (4 at 3.85 Å), +0.28 (8 at 5.44 Å), −0.21 (2 at 7.70 Å).", "All of one atom's couplings add up to: Cu +2.62 meV.", "In the model this order is stable against every small turn, so no spiral, canting or other order lies lower.", "In a classical Monte Carlo (UppASD) it orders at 7.7 K, against 10 K in mean field. The Curie–Weiss temperature is +10 K.", "Magnons, by UppASD's linear spin-wave theory without anisotropy: their band is 9.1 meV wide, and the stiffness D of ħω = Dq² is 18 meV Å². That is an exchange stiffness A of 0.09 pJ/m.", "The remaining notes are on the crystal's structure and ground state.", "Without a U, the gap in r²SCAN of a compound with moments on an open d shell can be several times too narrow."]}, "run_times": {"this_property": ["r²SCAN single point, 8 runs (40 atoms, spin-polarised): from 23 s to 79 s (both of those: 30 k-points) on 16 vCPUs (AMD EPYC), summing to 6.5 min.", "r²SCAN single point, 4 runs (spin-polarised): from 12 s (20 atoms, 4×4×4 k-mesh) to 29 s (40 atoms, 3×3×3 k-mesh) on 4 vCPUs (AMD EPYC), summing to 79 s.", "UppASD, classical Heisenberg Monte Carlo temperature scan with the model's ground state and spin waves (3 spins and 21 couplings per cell, supercells of some thousands of spins): 20 s on 16 vCPUs (AMD EPYC).", "Together these used 1.9 vCPU-hours."]}}